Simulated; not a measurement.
{"formula": "Pt12ZnSn3", "space_group": "P4/mmm", "property": "Mössbauer parameters", "of": {"nucleus": "119Sn"}, "method": {"name": "r²SCAN", "program": "dft", "known_error": "In our tests its isomer shifts missed 27 measured ones by 0.12 mm/s on average, and its splittings were typically a quarter off, and too large for tin(II)."}, "notes": ["The parameters are for atoms at rest. Velocities are for the γ ray of 23.87 keV. The splitting has the sign of eQVzz, for the excited level's tabulated quadrupole moment Q of −132 mb (Stone, IAEA, INDC(NDS)-0833, 2021). A site's number counts its element's sites in the structure's order.", "The isomer shift is against CaSnO₃ or SnO₂, from the density at the nucleus by a straight line that is fitted to the measured shifts of 27 sites. How well it ranks similar crystals hasn't been tested.", "Spin–orbit coupling is left out, which can move the gradients at and beside Pt and Sn. In our tests it moved some heavy elements' by next to nothing, and Bi's in Bi₂Se₃ by over half."], "structure": {"cell": {"a": 3.992, "c": 15.975}, "sites": [["Pt", "1a", 0, 0, 0], ["Pt", "1b", 0, 0, 0.5], ["Pt", "2g", 0, 0, 0.2474], ["Pt", "4i", 0, 0.5, 0.1181], ["Pt", "4i", 0, 0.5, 0.3729], ["Zn", "1c", 0.5, 0.5, 0], ["Sn", "1d", 0.5, 0.5, 0.5], ["Sn", "2h", 0.5, 0.5, 0.2418]], "relaxed_in": "r²SCAN", "starting_structure": "a calculated one from the Alexandria database"}, "values": {"sites": {"Sn1": {"isomer_shift_mm_per_s": 1.42, "quadrupole_splitting_mm_per_s": -0.07, "Vzz_1e21_V_per_m2": 0.86, "asymmetry": 0, "Vzz_axis": "along c"}, "Sn2": {"isomer_shift_mm_per_s": 1.45, "quadrupole_splitting_mm_per_s": -0.06, "Vzz_1e21_V_per_m2": 0.72, "asymmetry": 0, "Vzz_axis": "along c"}}, "mean_isomer_shift_mm_per_s": 1.44}, "ground_state": {"method": "r²SCAN", "program": "dft", "energy_above_hull_meV_per_atom": 0, "magnetic_order": "none"}, "notes_on_the_results": {"notes": ["By Löwdin's projections, Sn1's valence shell holds 1.45 s and 2.57 p electrons, of which the p orbital along the axis of Vzz holds 0.85 electrons, and the two across it 0.86 each on average; Sn2's valence shell holds 1.47 s and 2.60 p electrons, of which the p orbital along the axis of Vzz holds 0.87 electrons, and the two across it 0.87 each on average. These counts move charge from anions to cations, so they compare only between sites with like neighbours, and to about 0.03 electron. In our tests an imbalance of under 0.2 electron followed the gradient poorly. In a few test crystals an s electron was worth about +3.6 mm/s of shift, and a p electron −0.4.", "The remaining notes are on the crystal's structure and ground state.", "Spin–orbit coupling takes the ground state's density of states at the Fermi level from 0.47 to 0.37 per eV per atom."]}, "run_times": {"this_property": ["r²SCAN single point with electric field gradients (16 atoms, 726 k-points): 15 s on 16 vCPUs (AMD EPYC).", "r²SCAN single point with electric field gradients (16 atoms, 324 k-points): 35 s on 4 vCPUs (AMD EPYC).", "r²SCAN single point (16 atoms, 864 k-points): 33 s on 16 vCPUs (AMD EPYC).", "Together these used 15 vCPU-minutes."]}}